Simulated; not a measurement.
{"film": "WSi2", "face": "tetragonal WSi₂(112)", "precursor": "W((CH3)3CN)2(N(CH3)2)2", "co_reactants": ["SiH4", "H2"], "about": "A calculated cycle of thermal atomic layer deposition (ALD), in growth on one face of the film itself, so it says nothing of nucleation on another material. Its values are calculated, and use a measurement only where they say so. The precursor and the process may never have been tried, and volatility wasn't calculated. * marks an adsorbed species, (g) a gas and (s) a solid. Formulas show which atoms are joined, and no multiple bonds.", "caveat": "In rev-vdW-DF2's tests of this slab with Cl, CO and an adatom, a finer k-mesh than the energies' moved an energy of adsorption by up to 0.005 eV (0.3%), a wider cell (where the site was the same) by 0.04 eV (2.4%), and more held layers by 0.09 eV (5.5%), where the percentages are of those energies' mean size. Its outer atoms shift off their symmetric places, in patterns that lie within 0.02 eV a cell of one another. The film is taken to be this form of the crystal, though it may grow in another, or be amorphous.", "series": ["Thermal ALD on tetragonal WSi₂(112) with SiH4 and then H2, in which the metal's precursor changes", "Thermal ALD on tetragonal WSi₂(112) from W((CH3)3CN)2(N(CH3)2)2, in which the co-reactant changes", "Thermal ALD from W((CH3)3CN)2(N(CH3)2)2 and SiH4 and then H2, in which the film or its face changes"], "conditions": "W((CH3)3CN)2(N(CH3)2)2 at 10 Pa for 2 s, then SiH4 at 100 Pa for 10 s, then H2 at 100 Pa for 10 s, each followed by 5 s in vacuum.", "method": {"slab": "The slab was cut from the crystal at rev-vdW-DF2's lattice (a = 3.226, c = 7.858 Å), and is 8.4 Å thick, with its lowest 57% of atoms held and Si outermost. In rev-vdW-DF2 it had the lowest surface energy of 19 endings of 9 low-index faces that aren't polar, each in its smallest cell, at chemical potentials midway between those of the film's equilibria with its two neighbouring solids.", "dft": "Plane-wave PAW DFT in our DFT code. Each adsorbed fragment and each step was calculated alone on a slab about 11 to 14 Å wide. Learned potentials proposed poses and paths, and rev-vdW-DF2 gave the structures and the adsorbates' harmonic vibrations. r²SCAN+rVV10, optB88-vdW and RPBE are single points on those. optB88-vdW is close kin to rev-vdW-DF2, so their agreement shows little. RPBE has no dispersion, and can leave a molecule unbound on those structures, which acts as a false barrier to its landing, so its kinetics means little for bulky precursors.", "network": "The steps were listed by rule: the loss of each ligand, the scissions of small fragments, chosen transfers of H and of ligands, and the ways to volatile products. A step outside that list may be faster. A metal complex or silane that any of our cycles doses is taken only in the pose in which it lands, even where a step makes it on the face. Some have a form that is lower by 0.2 to about 2 eV, so such a step can be far too slow. A larger ligand breaks down only by the one or two routes that a rough search with the learned potential PET-MAD found easiest, and takes H in one order. That choice matters: for one Ru precursor, adding other cycles' carbon fragments cut the growth 7 to 600 times, and the precursor's own deposition thousands of times.", "rates": "Harmonic transition-state theory, on the adsorbates' own modes less a saddle's lowest, with those under 50 cm⁻¹ raised to that, and ideal gases with their full entropy. There's no tunnelling, and equivalent paths count once. Diffusion and a molecule's landing in its adsorbed state are assumed to have no barrier. An atom joins or leaves a solid, with no barrier, as a bare adatom. On a flat face a lone one usually lies well above the solid, so the last ligand may leave more easily at a real step or island. A metal atom can also do so with one of the face's O, as at a kink, and in a further run with one halogen. Either can give etching, which may or may not be real. Where DFT's layers of a compound film's own elements, or of Al or Zn, gather into islands, atoms also pass straight between those and the solids, which can speed etching as well as growth, though a step's values are a lone adatom's. Other atoms first have to leave theirs.", "simulation": "Our own mean-field rate equations, with 15 sites a nm² and nothing fitted to measurements, ran from the clean face for up to 100 cycles. Residues can go on building up for thousands, so even a growth that isn't marked as still changing may later fall, or stop. By-products never return, one with a metal, Si or B but no C or H leaves no faster than its vapour pressure in that functional allows (where it isn't also a reactant, and the calculated solids and 100 Pa of O2 can make it up; RPBE's is often many powers of ten above the others', and can give false etching), and the face keeps its structure. In a cycle, residues stay on top and block the face, and a solid that their chemical potentials favour is only noted. The precursor was also run by itself, on the steps that all its cycles on this face share, and once more with its metal's carbides, nitrides, oxides and phosphides free to grow and one atomic layer of the film within reach. Any carbon of its own can also become graphite, with no barrier, in a third such run, and in no other. In those three its own O, and its N except on a nitride, are crowded as its other fragments are. No other solid has a surface of its own, so the model can miss the growth of an oxide that ends a real window. The cycles ended sooner only where they repeated exactly, or were very slow to integrate. Any others are marked as still changing if their deposit varied by over 5% plus 0.005 atoms a nm² in the last 30, unless they swing. A swing's mean can depend on the time steps. The metal and each calculated compound of the film's two elements can grow, with no barrier to nucleation or to mixing, though a bare metal atom reaches a compound only through its pure solid, and one atomic layer of the earlier film can react in each cycle, or in the whole of a reactant's run by itself. Many windows rest on that depth. Si or B that nothing takes up stays adsorbed, so its dose limits itself by assumption. Bare foreign adatoms that are under 1e-20 a site name no solid, unless the face also holds islands of them, or bare carbon chains.", "crowding": "A fragment's binding weakens as in DFT's layers of it, or of one with the same two or more atoms other than H, and steeply beyond the densest, which a small cell can make too sharp for a large ligand. Any other, and NH3, is raised by the layer's spreading pressure times its van der Waals footprint, and if it's volatile by at most its binding. Any attraction in DFT's layers is left out, unless single atoms gather into islands. A gas with a calculated vapour pressure counts as volatile above 1e-4 Pa, a sharp switch that can itself start or stop the growth. Only this cycle's own layers lend their curves, so another cycle on this face may crowd the same fragment differently. A molecule that may lie on top of the layer takes almost no room, so one that evaporates slowly can pile up past a layer. A metal complex's saddle is raised as its reactants are, and any other by the mean of its two sides. There are no hydrogen bonds between unlike species, so NH3 and H2O are hindered too much. In 5678 of our rev-vdW-DF2 calculations of a fragment or a saddle in a layer of another, made after this rule was chosen, the mean rise was 0.52 eV, and 0.80 eV by this rule, whose mean error was 0.50 eV (77% of the rises' mean size). 40% of those layers were of O, CO, Cl or F, and 75% on pure metals. A full layer can jam, since a step's products need their whole size in it, which can give a false lack of growth. Growth can be very sensitive to those sizes: making one residue 7% smaller cut one cycle's a hundredfold, and giving fragments that differ only in H their own sizes, in place of one, moved some onsets by over 200 K, in several functionals alike. The model also assumes that H crowds only H, that bare metal atoms crowd only each other, that a co-reactant's own O, N, halogen, Si, B, Al or Zn species crowd only each other (but for O beside a halide or oxide precursor), and that all the rest crowd each other. In DFT's layers those groups do crowd each other. The assumption stands in for a real layer's defects and for reactions on top of it, so the groups' amounts can add up to more than a real face holds. One further run has a single group. Where a layer was calculated in two cells, and its lone fragment binds more strongly in the wider one than in the narrower, that gain is left out, as is any smaller repulsion."}, "checks_against_measurements": ["This model missed our pass mark against published processes (70% of each outcome right, and temperatures within 50 K, better than guessing their median and 75% in order). So did an earlier version, whose cases guided its changes. It ran at its own doses, on flat faces, and is fitted to no case, but wasn't built blind to any. Growth counted, self-limited or not, at any temperature that the paper tried, unless one foreign solid stayed favoured. The figures are rev-vdW-DF2's. Its new cases are too few for a pass. Of 6 processes that grew the metal, it grew it in 3, but all of those are just old cases with one more dose. In 6 that grew an oxide or a nitride, it grew no metal, but nothing else either. For 7 precursors, its temperatures of decomposition were a mean 219 K from the published ones (42% of the absolute temperature; +162 K with its sign), or 120 K (23%; +40 K) if their carbon can become graphite, against 85 K for guessing their median. Many of the published ones are only upper bounds, and one is disputed. On the old cases, which are no test of the changes, it grew the metal in 19 of the 24 that did (RPBE in 4, and rev-vdW-DF2 in 2 if every adsorbate crowds every other), and wrongly in 3 of the 11 that didn't. It was off by 78 K (16%; +58 K) in 18 lowest reported temperatures of growth, against 47 K for guessing, and by 267 K (50%; +255 K) in 8 of decomposition, or 126 K (24%; +37 K) with graphite, against 86 K. Temperatures outside 50 to 650 °C count as those ends, and without graphite 9 of the 15 precursors didn't decompose below 650 °C. Most of the processes that grew the metal burn the ligands of Ru, Rh or Ir, and none confirms the model's growth from a chloride, or of a silicide or an aluminide.", "Against the tabulated enthalpies of 26 whole reactions of 12 precursors (halides, carbonyls and RuO₄), for each molecule of precursor, the mean absolute error was 1.57 eV (47% of the mean size) in rev-vdW-DF2, 1.59 (47%) in r²SCAN+rVV10, 1.94 (57%) in optB88-vdW and 1.76 (52%) in RPBE. Every one was too far uphill in every method, so the methods' spread doesn't show this error. VASP repeated three of them in all but RPBE, and was a further 0.05 to 0.36 eV uphill (2% to 13% of the error). In rev-vdW-DF2, 93 differences between them of over 0.3 eV (5.1 on average) were 15% off, and 95% had the right sign. So rev-vdW-DF2 missed our pass mark (0.5 eV and 15%). For 3 that burn two precursors' ligands, the mean absolute error was 5.53 eV (8.9% of the mean size) in rev-vdW-DF2, 4.46 (7.1%) in r²SCAN+rVV10, 5.67 (9.1%) in optB88-vdW and 4.88 (7.8%) in RPBE. So rev-vdW-DF2 missed our pass mark (the same).", "Against 15 barriers of small molecules on Ru, Rh, Ir and NiAl, derived from measurements (three are those of functionals that match molecular beams, one of them RPBE), the mean absolute error was 0.41 eV (46% of the mean size) in rev-vdW-DF2, 0.50 (55%) in r²SCAN+rVV10, 0.35 (39%) in optB88-vdW and 0.16 (18%) in RPBE. On average rev-vdW-DF2 put the 7 from the gas 0.56 eV (77%) too low, the 5 splittings on the surface 0.29 eV (31%) too low and the 3 recombinations 0.28 eV (22%) too high. In rev-vdW-DF2, 29 differences between them of over 0.2 eV (0.87 on average) were 58% off, and 86% had the right sign. So rev-vdW-DF2 missed our pass mark (0.2 eV and 25%, with differences under 50% off and 85% right in sign). RPBE met it. Trends between faces are barely tested. No measured case had a halogen, a precursor or a large ligand, or was on Mo or a silicide.", "Against 9 binding energies of H, O and small molecules on Ru, Rh and Ir, derived from measurements, the mean absolute error was 0.33 eV (29% of the mean size) in rev-vdW-DF2, 0.49 (43%) in r²SCAN+rVV10, 0.33 (29%) in optB88-vdW and 0.29 (25%) in RPBE. In rev-vdW-DF2, all of them were too strong. RPBE's error is mostly that of NH₃ and two alkanes, which it binds too weakly or not at all. In rev-vdW-DF2, 7 differences between them of over 0.2 eV (0.61 on average) were 25% off, and 100% had the right sign. So rev-vdW-DF2 missed our pass mark (0.2 eV and 25%, with differences under 50% off and 85% right in sign). Trends between faces are barely tested. No measured case had a halogen, a precursor or a large ligand, or was on Mo or a compound."], "this_network": {"fragments": 80, "steps": {"with a saddle": 118, "with no saddle on their lowest proposed path": 3, "with an estimated top": 2, "left out for want of a value": 1}, "layers": 17, "left_out": ["W((CH3)3CN)2(N(CH3)2)2* + H* → W((CH3)3CN)2(N(CH3)2)* + HN(CH3)2*"]}, "how_steps_are_given": "Each functional's list is the reaction energy and the barrier (electronic, in eV), and log10 of the rate constant per second at 200, 300 and 400 °C. All are for the bare face, and count from reactants that lie apart, so crowding changes them. A rate is the constant times each reactant's coverage, and a landing's is for one site at its dose's pressure. The bonds and the prefactor are rev-vdW-DF2's, and the prefactor goes with the electronic barrier at 300 °C. The lists of fastest steps rank only scissions, chosen transfers and desorption, and not additions or most other reverse steps, which may be faster.", "cycle": {"simulation": "rev-vdW-DF2's at 525 °C", "outcome": "self-limited growth, with solid Si3N4 favoured", "its last cycle's balance for each W atom, to two figures, without traces but with side reactions, which an endless supply of gas can make huge": "W((CH3)3CN)2(N(CH3)2)2(g) + 2 SiH4(g) → WSi2(s) + 2 CH3C(CH2)CH3(g) + 2 CH3NCH2(g) + 0.051 HCN(g) + 4.1 H2(g) + 0.33 N2(g) + 1.3 NH3(g)", "route": "One closed route along that cycle's net flows, for one unit of WSi2. Others run beside it, so its net reaction needn't be the balance. On balance this route takes up no H2.", "net": {"reaction": "W((CH3)3CN)2(N(CH3)2)2(g) + 2 SiH4(g) → WSi2(s) + 2 CH3C(CH2)CH3(g) + 2 CH3NCH2(g) + 3 H2(g) + 2 NH3(g)", "electronic energy, and free energy at 200, 300 and 400 °C with each gas at 1 bar, in eV": {"rev-vdW-DF2": [1.34, -2.99, -3.83, -4.68], "r²SCAN+rVV10": [1.43, -2.9, -3.75, -4.6], "optB88-vdW": [2.02, -2.31, -3.15, -4.0], "RPBE": [0.46, -3.87, -4.72, -5.57]}, "agreement": "The functionals agree on the sign at 300 °C, where they differ by up to 1.57 eV, or 41% of its mean size.", "by_other_methods": {"about": "Enthalpy at 298 K, partly from measurement. The gases and the solid's free atoms are in each method, in Gaussians, with rev-vdW-DF2's vibrations. The atoms condense by their elements' measured enthalpies of sublimation (CRC Handbook, 2000), and a compound forms from its elements in rev-vdW-DF2. It has no spin–orbit coupling, whose lowering of a heavy atom would put deposition further downhill. No rate or simulation uses it. Against the tabulated enthalpies of 12 reductions of gaseous halides and oxides by H₂, the mean absolute error was 0.46 eV (20% of the mean size) in ωB97M-V, 0.55 (23%) in ωB97M(2) and 0.35 (15%) in CCSD(T). So ωB97M-V missed our pass mark (0.5 eV and 15%). On the 26 reactions by which the slabs' methods were checked, the mean absolute error was 0.72 eV (21% of the mean size) in ωB97M-V, 0.85 (25%) in ωB97M(2) and 0.32 (9.4%) in CCSD(T). On the 3 that burn ligands, the mean absolute error was 1.68 eV (2.7% of the mean size) in ωB97M-V, 1.68 (2.7%) in ωB97M(2) and 0.32 (2.1%) in CCSD(T) (on the 1 that gave a value). No scored case had Rh or Ir.", "enthalpy_at_25_°C_eV": {"ωB97M-V": 0.39, "ωB97M(2)": 1.45}}}, "doses": [{"dose": "W((CH3)3CN)2(N(CH3)2)2", "sum": "W((CH3)3CN)2(N(CH3)2)2(g) + 2 Si* → WSi2(s) + 2 CH3C(CH2)CH3(g) + 2 CH3NCH2(g) + 2 H2(g) + 2 N*", "steps": [{"step": "W((CH3)3CN)2(N(CH3)2)2(g) → W((CH3)3CN)2(N(CH3)2)2*", "rev-vdW-DF2": [-3.12, 0.0, 3.6, 3.6, 3.5], "r²SCAN+rVV10": [-3.61, 0.0, 3.6, 3.6, 3.5], "optB88-vdW": [-3.26, 0.0, 3.6, 3.6, 3.5], "RPBE": [-0.03, 0.0, -7.6, -7.3, -7.2]}, {"step": "W((CH3)3CN)2(N(CH3)2)2* → W((CH3)3CN)2(N(CH3)2)* + N(CH3)2*", "rev-vdW-DF2": [-1.16, 0.34, 9.9, 10.5, 10.9], "r²SCAN+rVV10": [-1.18, 0.41, 9.1, 9.8, 10.4], "optB88-vdW": [-1.04, 0.29, 10.4, 10.9, 11.3], "RPBE": [-1.46, 0.21, 11.2, 11.6, 11.8], "bonds_at_the_saddle": "W–N 3.56 Å", "log10_prefactor": 13.5}, {"step": "W((CH3)3CN)2(N(CH3)2)* → W((CH3)3CN)2* + N(CH3)2*", "rev-vdW-DF2": [-0.6, 0.32, 10.7, 11.2, 11.6], "r²SCAN+rVV10": [-0.65, 0.4, 9.8, 10.5, 11.0], "optB88-vdW": [-0.68, 0.31, 10.8, 11.3, 11.7], "RPBE": [-1.02, 0.16, 12.4, 12.6, 12.8], "bonds_at_the_saddle": "W–N 2.91 Å", "log10_prefactor": 14.0}, {"step": "W((CH3)3CN)2* → W(CH3C(CH2)(CH3)N)((CH3)3CN)* + H*", "rev-vdW-DF2": [-0.76, 1.51, -1.8, 0.7, 2.5], "r²SCAN+rVV10": [-0.84, 1.53, -2.1, 0.5, 2.3], "optB88-vdW": [-0.66, 1.71, -3.9, -1.0, 1.0], "RPBE": [-0.75, 1.61, -2.9, -0.2, 1.8], "bonds_at_the_saddle": "C–H 1.50 Å", "log10_prefactor": 14.0}, {"step": "W(CH3C(CH2)(CH3)N)((CH3)3CN)* → W((CH3)3CN)* + CH3C(CH2)(CH3)N*", "rev-vdW-DF2": [0.2, 1.7, -5.0, -1.9, 0.3], "r²SCAN+rVV10": [0.21, 1.74, -5.5, -2.3, 0.0], "optB88-vdW": [0.23, 1.69, -5.0, -1.8, 0.4], "RPBE": [-0.01, 1.73, -5.4, -2.2, 0.0], "bonds_at_the_saddle": "W–N 3.06 Å", "log10_prefactor": 13.0}, {"step": "W((CH3)3CN)* → W* + (CH3)3CN*", "note": "Its lowest proposed path had no saddle. Any further barrier is the height of a pose on that path over the lowest one.", "rev-vdW-DF2": [0.88, -1.9, 0.7, 2.4], "r²SCAN+rVV10": [0.94, 1.33, -1.6, 0.9, 2.6], "optB88-vdW": [0.88, 1.33, -1.6, 0.9, 2.7], "RPBE": [1.71, 2.06, -9.4, -5.6, -2.8], "log10_prefactor": 12.6}, {"step": "CH3C(CH2)(CH3)N* → CH3C(CH2)CH3* + N*", "rev-vdW-DF2": [0.11, 0.71, 7.0, 8.3, 9.1], "r²SCAN+rVV10": [0.12, 0.78, 6.3, 7.7, 8.6], "optB88-vdW": [0.07, 0.65, 7.7, 8.8, 9.6], "RPBE": [-0.02, 0.47, 9.5, 10.3, 10.9], "bonds_at_the_saddle": "C–N 2.64 Å", "log10_prefactor": 14.5}, {"step": "(CH3)3CN* → CH3C(CH3)CH3* + N*", "rev-vdW-DF2": [-0.66, -0.2, 2.4, 4.2], "r²SCAN+rVV10": [-0.71, 1.48, -0.4, 2.3, 4.1], "optB88-vdW": [-0.72, 1.38, 0.7, 3.2, 4.9], "RPBE": [-0.87, 1.05, 4.2, 6.0, 7.3], "bonds_at_the_saddle": "C–N 2.89 Å", "log10_prefactor": 15.3}, {"step": "CH3C(CH3)CH3* → CH3C(CH2)CH3* + H*", "rev-vdW-DF2": [0.25, 1.76, -5.0, -2.0, 0.2], "r²SCAN+rVV10": [0.17, 1.85, -5.9, -2.7, -0.5], "optB88-vdW": [0.28, 1.87, -6.1, -2.9, -0.6], "RPBE": [0.34, 1.98, -7.3, -3.9, -1.5], "bonds_at_the_saddle": "C–H 1.65 Å", "log10_prefactor": 13.6}, {"step": "CH3C(CH2)CH3* → CH3C(CH2)CH3(g)", "times": "2", "rev-vdW-DF2": [1.26, 1.26, 5.3, 7.4, 9.0], "r²SCAN+rVV10": [1.43, 1.43, 3.5, 6.0, 7.7], "optB88-vdW": [1.26, 1.26, 5.2, 7.4, 8.9], "RPBE": [0.29, 0.29, 13.0, 13.1, 13.1], "log10_prefactor": 18.5}, {"step": "N(CH3)2* → CH3NCH2* + H*", "times": "2", "rev-vdW-DF2": [0.25, 1.16, 1.3, 3.2, 4.6], "r²SCAN+rVV10": [0.22, 1.2, 0.9, 2.9, 4.3], "optB88-vdW": [0.2, 1.19, 1.0, 3.0, 4.3], "RPBE": [0.4, 1.34, -0.6, 1.6, 3.2], "bonds_at_the_saddle": "C–H 1.75 Å", "log10_prefactor": 13.4}, {"step": "CH3NCH2* → CH3NCH2(g)", "times": "2", "rev-vdW-DF2": [1.72, 1.72, 0.4, 3.4, 5.5], "r²SCAN+rVV10": [1.87, 1.87, -1.3, 2.0, 4.3], "optB88-vdW": [1.79, 1.79, -0.3, 2.8, 5.0], "RPBE": [0.93, 0.93, 8.8, 10.3, 11.4], "log10_prefactor": 18.5}, {"step": "2 H* → H2*", "times": "2", "rev-vdW-DF2": [1.08, 1.73, -4.5, -1.4, 0.8], "r²SCAN+rVV10": [1.31, 1.92, -6.5, -3.0, -0.6], "optB88-vdW": [1.08, 1.8, -5.2, -2.0, 0.3], "RPBE": [1.06, 1.8, -5.1, -1.9, 0.3], "bonds_at_the_saddle": "H–H 0.95 Å", "log10_prefactor": 13.8}, {"step": "H2* → H2(g)", "times": "2", "rev-vdW-DF2": [0.06, 0.06, 11.3, 11.2, 11.2], "r²SCAN+rVV10": [0.06, 0.06, 11.4, 11.3, 11.2], "optB88-vdW": [0.08, 0.08, 11.1, 11.1, 11.1], "RPBE": [-0.02, 0.0, 12.2, 12.0, 11.8], "log10_prefactor": 11.8}, {"step": "W* → W(s)", "reaction_energy_eV": {"rev-vdW-DF2": -1.45, "r²SCAN+rVV10": -1.53, "optB88-vdW": -1.44, "RPBE": -1.31}}, {"step": "1/2 W(s) + Si* → 1/2 WSi2(s)", "times": "2", "reaction_energy_eV": {"rev-vdW-DF2": -0.52, "r²SCAN+rVV10": -0.62, "optB88-vdW": -0.48, "RPBE": -0.51}}]}, {"dose": "SiH4", "sum": "2 SiH4(g) → 4 H2(g) + 2 Si*", "steps": [{"step": "SiH4(g) → SiH4*", "times": "2", "rev-vdW-DF2": [-0.23, 0.0, 5.2, 5.1, 5.1], "r²SCAN+rVV10": [-0.23, 0.0, 5.2, 5.1, 5.1], "optB88-vdW": [-0.28, 0.0, 5.2, 5.1, 5.1], "RPBE": [0.1, 0.1, 3.1, 3.6, 3.9]}, {"step": "SiH4* → SiH3* + H*", "times": "2", "rev-vdW-DF2": [-1.17, 0.45, 6.5, 7.3, 7.8], "r²SCAN+rVV10": [0.38, 7.4, 8.0, 8.4], "optB88-vdW": [-1.15, 0.55, 5.5, 6.4, 7.1], "RPBE": [-1.18, 0.59, 5.0, 6.1, 6.8], "bonds_at_the_saddle": "Si–H 1.80 Å", "log10_prefactor": 11.3}, {"step": "SiH3* → SiH2* + H*", "times": "2", "note": "Its lowest proposed path had no saddle. Any further barrier is the height of a pose on that path over the lowest one.", "rev-vdW-DF2": [-0.42, 9.0, 9.4, 9.7], "r²SCAN+rVV10": [-0.56, 0.19, 9.8, 10.0, 10.2], "optB88-vdW": [-0.34, 0.38, 7.6, 8.3, 8.7], "RPBE": [0.48, 6.6, 7.5, 8.0], "log10_prefactor": 11.7}, {"step": "SiH2* → SiH* + H*", "times": "2", "rev-vdW-DF2": [-0.21, 0.56, 7.1, 8.1, 8.8], "r²SCAN+rVV10": [-0.27, 0.63, 6.3, 7.4, 8.2], "optB88-vdW": [-0.2, 0.6, 6.6, 7.7, 8.4], "RPBE": [-0.22, 0.63, 6.4, 7.5, 8.2], "bonds_at_the_saddle": "Si–H 2.01 Å", "log10_prefactor": 13.0}, {"step": "SiH* → Si* + H*", "times": "2", "rev-vdW-DF2": [-0.42, 0.31, 10.1, 10.7, 11.0], "r²SCAN+rVV10": [-0.38, 0.47, 8.4, 9.3, 9.8], "optB88-vdW": [-0.35, 0.35, 9.7, 10.3, 10.7], "RPBE": [-0.48, 0.28, 10.4, 10.9, 11.2], "bonds_at_the_saddle": "Si–H 2.09 Å", "log10_prefactor": 13.4}, {"step": "2 H* → H2*", "times": "4", "values": "as above"}, {"step": "H2* → H2(g)", "times": "4", "values": "as above"}]}, {"dose": "H2", "sum": "3 H2(g) + 2 N* → 2 NH3(g)", "steps": [{"step": "H2(g) → H2*", "times": "3", "rev-vdW-DF2": [-0.06, 0.0, 5.8, 5.7, 5.7], "r²SCAN+rVV10": [-0.06, 0.0, 5.8, 5.7, 5.7], "optB88-vdW": [-0.08, 0.0, 5.8, 5.7, 5.7], "RPBE": [0.02, 0.02, 5.8, 5.7, 5.7]}, {"step": "H2* → 2 H*", "times": "3", "rev-vdW-DF2": [-1.08, 0.65, 3.4, 4.4, 5.1], "r²SCAN+rVV10": [-1.31, 0.6, 3.8, 4.8, 5.4], "optB88-vdW": [-1.08, 0.72, 2.7, 3.8, 4.6], "RPBE": [-1.06, 0.73, 2.5, 3.7, 4.5], "bonds_at_the_saddle": "H–H 0.95 Å", "log10_prefactor": 10.1}, {"step": "H* + N* → NH*", "times": "2", "rev-vdW-DF2": [0.13, 1.4, -1.2, 1.3, 3.1], "r²SCAN+rVV10": [0.16, 1.52, -2.4, 0.3, 2.2], "optB88-vdW": [0.17, 1.48, -2.1, 0.6, 2.5], "RPBE": [0.17, 1.45, -1.7, 0.9, 2.7], "bonds_at_the_saddle": "N–H 1.55 Å", "log10_prefactor": 13.6}, {"step": "NH* + H* → NH2*", "times": "2", "rev-vdW-DF2": [0.08, 1.77, -4.8, -1.7, 0.6], "r²SCAN+rVV10": [0.07, 1.8, -5.1, -1.9, 0.4], "optB88-vdW": [0.11, 1.87, -5.8, -2.5, -0.1], "RPBE": [-0.16, 1.79, -5.0, -1.8, 0.5], "bonds_at_the_saddle": "N–H 1.54 Å", "log10_prefactor": 13.9}, {"step": "NH2* + H* → NH3*", "times": "2", "rev-vdW-DF2": [0.67, 1.52, -3.4, -0.7, 1.2], "r²SCAN+rVV10": [0.73, 1.65, -4.8, -1.8, 0.3], "optB88-vdW": [0.76, 1.61, -4.4, -1.5, 0.6], "RPBE": [0.68, 1.61, -4.4, -1.5, 0.5], "bonds_at_the_saddle": "N–H 1.47 Å", "log10_prefactor": 12.7}, {"step": "NH3* → NH3(g)", "times": "2", "rev-vdW-DF2": [0.97, 0.97, 6.3, 7.8, 8.9], "r²SCAN+rVV10": [1.13, 1.13, 4.5, 6.4, 7.7], "optB88-vdW": [0.94, 0.94, 6.6, 8.1, 9.2], "RPBE": [0.61, 0.61, 10.1, 11.0, 11.6], "log10_prefactor": 16.3}]}]}, "competing_reactions": {"fastest_steps_of_each_reactant_and_ligand": {"W((CH3)3CN)2(N(CH3)2)2*": [{"step": "W((CH3)3CN)2(N(CH3)2)2* → W((CH3)3CN)2(N(CH3)2)* + N(CH3)2*", "values": "as above"}, {"step": "W((CH3)3CN)2(N(CH3)2)2* → W((CH3)3CN)2(CH3NCH2)(N(CH3)2)* + H*", "rev-vdW-DF2": [-0.06, 1.73, -3.4, -0.5, 1.6], "r²SCAN+rVV10": [-0.12, 1.91, -5.3, -2.0, 0.3], "optB88-vdW": [-0.01, 1.78, -3.9, -0.9, 1.2], "RPBE": [0.02, 1.92, -5.5, -2.2, 0.1], "bonds_at_the_saddle": "C–H 1.80 Å", "log10_prefactor": 14.7}, {"step": "W((CH3)3CN)2(N(CH3)2)2* → W(CH3C(CH2)(CH3)N)((CH3)3CN)(N(CH3)2)2* + H*", "rev-vdW-DF2": [-0.57, 1.73, -3.8, -0.9, 1.2], "r²SCAN+rVV10": [-0.66, 1.73, -3.8, -0.9, 1.2], "optB88-vdW": [-0.57, 1.84, -4.9, -1.8, 0.4], "RPBE": [-0.19, 1.96, -6.3, -2.9, -0.6], "bonds_at_the_saddle": "C–H 1.52 Å", "log10_prefactor": 14.3}, {"step": "W((CH3)3CN)2(N(CH3)2)2* → W((CH3)3CN)2(N(CH3)2)2(g)", "rev-vdW-DF2": [3.12, 3.12, -8.7, -3.2, 0.7], "r²SCAN+rVV10": [3.61, 3.61, -14.0, -7.5, -3.0], "optB88-vdW": [3.26, 3.26, -10.3, -4.4, -0.4], "RPBE": [0.03, 0.03, 13.0, 13.1, 13.1], "log10_prefactor": 24.3}], "SiH4*": [{"step": "SiH4* → SiH4(g)", "rev-vdW-DF2": [0.23, 0.23, 11.5, 11.7, 11.8], "r²SCAN+rVV10": [0.23, 0.23, 11.5, 11.7, 11.8], "optB88-vdW": [0.28, 0.28, 11.0, 11.3, 11.5], "RPBE": [-0.1, 0.0, 13.0, 13.1, 13.1], "log10_prefactor": 13.7}, {"step": "SiH4* → SiH3* + H*", "values": "as above"}], "H2*": [{"step": "H2* → H2(g)", "values": "as above"}, {"step": "H2* → 2 H*", "values": "as above"}], "(CH3)3CN*": [{"step": "(CH3)3CN* → CH3C(CH3)CH3* + N*", "values": "as above"}, {"step": "(CH3)3CN* → CH3C(CH2)(CH3)N* + H*", "rev-vdW-DF2": [-0.52, 1.68, -3.1, -0.3, 1.8], "r²SCAN+rVV10": [-0.66, 1.56, -1.8, 0.8, 2.7], "optB88-vdW": [-0.52, 1.67, -3.0, -0.2, 1.8], "RPBE": [-0.52, 1.69, -3.1, -0.3, 1.7], "bonds_at_the_saddle": "C–H 1.95 Å", "log10_prefactor": 14.6}], "N(CH3)2*": [{"step": "N(CH3)2* → CH3NCH2* + H*", "values": "as above"}]}, "the_precursor_alone": {"about": "One dose and purge of the precursor on the clean face at 400 °C, in rev-vdW-DF2's simulation.", "gases_given_off_less_taken_up_per_nm2": {"CH3C(CH2)CH3(g)": 5.7, "CH3NCH2(g)": 5.6, "H2(g)": 5.5, "W((CH3)3CN)2(N(CH3)2)2(g)": -2.8, "HN(CH3)2(g)": 0.027, "CH3CH(CH3)CH3(g)": 0.0069, "HCN(g)": 0.0066}, "left_on_each_nm2": {"N*": 5.7, "H*": 0.27}, "one_of_its_routes": "W((CH3)3CN)2(N(CH3)2)2(g) → W(s) + 2 CH3C(CH2)CH3(g) + 2 CH3NCH2(g) + 2 H2(g) + 2 N*", "steps": [{"step": "W((CH3)3CN)2(N(CH3)2)2(g) → W((CH3)3CN)2(N(CH3)2)2*", "values": "as above"}, {"step": "W((CH3)3CN)2(N(CH3)2)2* → W((CH3)3CN)2(N(CH3)2)* + N(CH3)2*", "values": "as above"}, {"step": "W((CH3)3CN)2(N(CH3)2)* → W((CH3)3CN)2* + N(CH3)2*", "values": "as above"}, {"step": "W((CH3)3CN)2* → W(CH3C(CH2)(CH3)N)((CH3)3CN)* + H*", "values": "as above"}, {"step": "W(CH3C(CH2)(CH3)N)((CH3)3CN)* → W((CH3)3CN)* + CH3C(CH2)(CH3)N*", "values": "as above"}, {"step": "W((CH3)3CN)* → W* + (CH3)3CN*", "values": "as above"}, {"step": "CH3C(CH2)(CH3)N* → CH3C(CH2)CH3* + N*", "values": "as above"}, {"step": "(CH3)3CN* → CH3C(CH3)CH3* + N*", "values": "as above"}, {"step": "CH3C(CH3)CH3* → CH3C(CH2)CH3* + H*", "values": "as above"}, {"step": "CH3C(CH2)CH3* → CH3C(CH2)CH3(g)", "times": "2", "values": "as above"}, {"step": "N(CH3)2* → CH3NCH2* + H*", "times": "2", "values": "as above"}, {"step": "CH3NCH2* → CH3NCH2(g)", "times": "2", "values": "as above"}, {"step": "2 H* → H2*", "times": "2", "values": "as above"}, {"step": "H2* → H2(g)", "times": "2", "values": "as above"}, {"step": "W* → W(s)", "values": "as above"}]}, "by_thermodynamics": {"about": "Each reactant's most favourable overall reaction by itself or with the film, whatever its rate, among the calculated solids and this network's gases, by rev-vdW-DF2's free energy at 300 °C.", "W((CH3)3CN)2(N(CH3)2)2": {"reaction": "14/3 WSi2(s) + W((CH3)3CN)2(N(CH3)2)2(g) → Si3N4(s) + 19/3 SiC(s) + 17/3 WC(s) + 15 H2(g)", "electronic energy, and free energy at 200, 300 and 400 °C with each gas at 1 bar, in eV": {"rev-vdW-DF2": [-4.78, -15.0, -16.43, -17.9], "r²SCAN+rVV10": [-4.77, -14.98, -16.42, -17.88], "optB88-vdW": [-6.27, -16.49, -17.93, -19.39], "RPBE": [0.55, -9.67, -11.1, -12.57]}, "agreement": "The functionals agree on the sign at 300 °C, where they differ by up to 6.83 eV, or 44% of its mean size."}, "SiH4": {"reaction": "SiH4(g) → Si(s) + 2 H2(g)", "electronic energy, and free energy at 200, 300 and 400 °C with each gas at 1 bar, in eV": {"rev-vdW-DF2": [-0.24, -0.74, -0.84, -0.94], "r²SCAN+rVV10": [-0.18, -0.69, -0.78, -0.88], "optB88-vdW": [-0.2, -0.7, -0.8, -0.9], "RPBE": [0.0, -0.51, -0.6, -0.7]}, "agreement": "The functionals agree on the sign at 300 °C, where they differ by up to 0.24 eV, or 32% of its mean size."}, "H2": "none"}, "decomposition_in_the_gas": {"method": "Single points in Gaussian bases in our DFT code, on PBE0-D3(BJ) structures, for the single steps that a search with the learned potential OrbMol-v2 found likeliest. Saddles have transition-state theory's rates, and bonds that break without one a ceiling, from rejoining at every collision. The rates are for 10 Pa of the vapour in 100 Pa of N2, and are forward ones alone, so less is lost where the products rejoin. Surfaces, chains and routes of several steps aren't counted, and can be far faster. Against 5 measured rates of silanes' and aluminium alkyls' eliminations at high pressure, the rates were off by a mean factor of 18.1 in ωB97M-V, 19.8 in PBE0-D3(BJ) and 86.0 in r²SCAN-D4. As free-energy barriers, in ωB97M-V, 8 differences between them of over 0.2 eV (0.68 on average) were 29% off, and 100% had the right sign. So ωB97M-V missed our pass mark (tenfold, with differences under 50% off and 85% right in sign). No transition metal's rate was checked, nor the slowing at low pressure. These rates aren't in the simulation.", "W((CH3)3CN)2(N(CH3)2)2": {"fastest_at_400_°C": "W((CH3)3CN)2(N(CH3)2)2 → W((CH3)3CN)2(CH3NCH2) + HN(CH3)2", "log10 of the calculated channels' forward rate per second at 200, 300 and 400 °C": {"ωB97M-V": [-10.3, -5.3, -1.9], "PBE0-D3(BJ)": [-10.3, -5.1, -1.4], "r²SCAN-D4": [-8.5, -3.5, -0.1], "ωB97M(2)": [-10.2, -5.3, -1.8]}}, "SiH4": {"fastest_at_400_°C": "SiH4 → SiH2 + H2", "doubts": ["This molecule is one of the check's. At 837 °C and high pressure, ωB97M-V's rate for single molecules is 7.4 times too slow."], "log10 of the calculated channels' forward rate per second at 200, 300 and 400 °C": {"ωB97M-V": [-13.9, -9.4, -6.3], "PBE0-D3(BJ)": [-14.8, -10.2, -6.9], "r²SCAN-D4": [-15.2, -10.5, -7.2], "ωB97M(2)": [-14.9, -10.2, -7.0], "CCSD(T)": [-14.4, -9.8, -6.7]}}, "H2": {"fastest_at_400_°C": "H2 → 2 H", "log10 of a ceiling on the calculated channels' forward rate per second at 200, 300 and 400 °C": {"ωB97M-V": [-39.8, -31.6, -25.8], "PBE0-D3(BJ)": [-38.0, -30.1, -24.5], "r²SCAN-D4": [-39.4, -31.3, -25.6], "ωB97M(2)": [-39.8, -31.6, -25.8], "CCSD(T)": [-40.2, -31.9, -26.1]}}}}, "simulated_growth": {"about": "Simulated every 25 °C. Growth is the metal's atoms a nm² in the last cycle, and counts from 0.15. It's unlimited, as in chemical vapour deposition, if it's over 30 or if a dose of the precursor by itself still deposits over a quarter as much after 200 to 1,900 s of it, on the shared steps, which lack any traps or routes that this cycle's add. That deposit may then still be changing, by tenfold or more. What one reactant deposits otherwise is named at about that share, and etching is a net loss of the metal. Such rates assume an endless supply of gas. Self-limited growth needn't be saturated, since the cycle may clear the residues that stop a reactant by itself. A window is where growth is self-limited, the metal's share of the deposit is within 9 at.% of the film's, the precursor doesn't go on depositing with its residues, and no foreign solid is named. One is named only if it's favoured at the end of every dose (in unlimited growth, of the precursor's), among the elements and the incomplete set of compounds, nearly all binary, that were calculated. The face also has to hold over one atom a nm² of each of its foreign elements, even if only in whole ligands, so a solid may be favoured within a window too. Of several, the one that gains most for each of its atoms is named, though another may be more stable. All four functionals put every checked deposition from a halide, a carbonyl or RuO4 too far uphill, by about half of its enthalpy's mean size, so a lack of growth, or etching, may be false even where they agree.", "doubt": "Any metal from the precursor by itself grows at this compound face's rates, though it would soon cover the face, so such growth may be false. The precursor's carbon has no sink in the model's main runs, so any that stays shuts the face, and limits the growth by assumption. A lack of deposition by the precursor alone, or a window's upper end, is therefore no sign that it's stable. In the other limit, if its carbon can also become graphite with no barrier, which may be too easy, the precursor alone first goes on depositing at 600 °C in rev-vdW-DF2. Only bare C atoms and chains become graphite, so any other fragments can jam the face, and delay that by over 100 K. Near or below the simulated amounts of N* and Si*, DFT's layers rebuild the face or react, so their saturation is unsure, and a real face may go on reacting.", "rev-vdW-DF2": {"outcomes": {"50 to 500 °C": "no growth of WSi2, with solid Si3N4 favoured", "525 to 550 °C": "self-limited growth, with solid Si3N4 favoured", "575 °C": "unlimited growth, with solid Si3N4 favoured", "600 to 650 °C": "unlimited growth, with solid Si3N4 favoured; the precursor by itself deposits more if its residues can form W2N"}, "°C": [100, 150, 200, 250, 300, 350, 400], "W in a cycle": [0, 0, 0, 0.011, 0, 0.006, 0.02], "Si in a cycle": [0, 0, 0, 0.022, 0, 0.012, 0.04], "W from the precursor alone, with no sink for its carbon": [0, 0, 0, 0.0052, 0.019, 0, 0], "W from the precursor alone, if its residues can form solids, and its carbon graphite, with no barrier": [0, 0, 0, 0.0052, 0.029, 0, 0], "still_changing_in_the_last_cycle": "250 to 275 °C", "C left in broken ligands by its first dose": [0.11, 0.72, 0.8, 6.4, 6.9, 4.9, 0.027], "at_400_°C_where_the_cycles_give_no_growth": {"left_on_each_nm2": {"Si*": 15, "N*": 7.8, "H*": 0.22}, "most_limiting_step": "NH* + H* → NH2*, in the dose and purge of H2. Its barrier on the bare face is 1.77 eV. Made ten times faster both ways, it raises the growth a few cycles later from 0.02 to 0.041, the most of 21 tried that pile up no residue. Over the last 20 of 200 more cycles the mean growth is 0.043 with that haste, and 0.02 without."}}, "r²SCAN+rVV10": {"outcomes": {"50 to 400 °C": "no growth of WSi2, with solid Si3N4 favoured", "425 to 625 °C": "self-limited growth, with solid Si3N4 favoured", "650 °C": "unlimited growth, with solid Si3N4 favoured; the precursor by itself deposits more if its residues can form W2N"}, "°C": [100, 150, 200, 250, 300, 350, 400], "W in a cycle": [0, 0, 0, 0.007, 0.018, 0.027, 0.1], "Si in a cycle": [0, 0, 0, 0.014, 0.037, 0.053, 0.2], "W from the precursor alone, with no sink for its carbon": [0, 0, 0, 0, 0.029, 0.028, 0], "W from the precursor alone, if its residues can form solids, and its carbon graphite, with no barrier": [0, 0, 0, 0, 0.02, 0.0053, 0], "still_changing_in_the_last_cycle": "275 to 325 °C", "earlier_cycles_that_did_grow_where_the_last_doesn't,_if_ten_or_more": {"350 °C": 13}, "C left in broken ligands by its first dose": [0.05, 1.0, 0.81, 5.4, 6.9, 6.6, 2.4], "at_400_°C_where_the_cycles_give_no_growth": {"left_on_each_nm2": {"Si*": 16, "N*": 9.1, "H*": 1.1}, "most_limiting_step": "NH* + H* → NH2*, in the dose and purge of H2. Its barrier on the bare face is 1.80 eV. Made ten times faster both ways, it raises the growth a few cycles later from 0.1 to 0.23, the most of 22 tried that pile up no residue. Over the last 20 of 200 more cycles the mean growth is 0.24 with that haste, and 0.1 without."}}, "optB88-vdW": {"outcomes": {"50 to 550 °C": "no growth of WSi2, with solid Si3N4 favoured", "575 °C": "unlimited growth, with solid Si3N4 favoured", "600 to 650 °C": "unlimited growth, with solid Si3N4 favoured; the precursor by itself deposits more if its residues can form W2N"}, "°C": [100, 150, 200, 250, 300, 350, 400], "W in a cycle": [0, 0, 0, 0.0068, 0.0077, 0, 0], "Si in a cycle": [0, 0, 0, 0.014, 0.015, 0, 0], "W from the precursor alone, with no sink for its carbon": [0, 0, 0, 0.0052, 0.023, 0.0097, 0], "W from the precursor alone, if its residues can form solids, and its carbon graphite, with no barrier": [0, 0, 0, 0.0052, 0.028, 0.025, 0], "still_changing_in_the_last_cycle": "250 and 300 °C", "C left in broken ligands by its first dose": [0.33, 0.86, 0.14, 0.25, 3.8, 6.9, 1.9], "at_400_°C_where_the_cycles_give_no_growth": {"left_on_each_nm2": {"Si*": 15, "N*": 8.7, "H*": 0.5}, "most_limiting_step": "None was found within a few cycles, but making NH2* + H* → NH3* ten times faster both ways helps later. Over the last 20 of 200 more cycles the mean growth is 0.0032 with that haste, and 0.0018 without. No other step was followed so long."}}, "RPBE": {"outcomes": {"50 to 650 °C": "no growth of WSi2"}, "°C": [100, 150, 200, 250, 300, 350, 400], "W in a cycle": [0, 0, 0, 0, 0, 0, 0], "Si in a cycle": [0, 0, 0, 0, 0, 0, 0], "W from the precursor alone, with no sink for its carbon": [0, 0, 0, 0, 0, 0, 0], "W from the precursor alone, if its residues can form solids, and its carbon graphite, with no barrier": [0, 0, 0, 0, 0, 0, 0], "C left in broken ligands by its first dose": [0, 0, 0, 0, 0, 0, 0], "at_400_°C_where_the_cycles_give_no_growth": {"left_on_each_nm2": {"Si*": 6.4, "H*": 0.42}, "most_limiting_step": "W((CH3)3CN)2(N(CH3)2)2* → W((CH3)3CN)2(N(CH3)2)* + N(CH3)2*, in the dose and purge of W((CH3)3CN)2(N(CH3)2)2. Its barrier on the bare face is 0.21 eV. Made ten times faster both ways, it raises the growth a few cycles later from 9.7e-08 to 2.9e-07, the most of 16 tried that pile up no residue. Over the last 20 of 200 more cycles the mean growth is 6.8e-07 with that haste, and 9.8e-08 without."}}, "rev-vdW-DF2, if every adsorbate crowds every other": {"50 to 500 °C": "no growth of WSi2, with solid Si3N4 favoured", "525 to 575 °C": "no growth of WSi2", "600 to 650 °C": "no growth of WSi2; the precursor by itself deposits more if its residues can form W2N"}}, "one_simulated_cycle": {"about": "Cycle 18 of rev-vdW-DF2's simulation at 525 °C, on each nm². Only the largest amounts are given.", "doses": [{"dose": "W((CH3)3CN)2(N(CH3)2)2", "gases_given_off_less_taken_up": {"H2(g)": 0.34, "CH3C(CH2)CH3(g)": 0.33, "CH3NCH2(g)": 0.33, "W((CH3)3CN)2(N(CH3)2)2(g)": -0.17, "N2(g)": 0.021, "HCN(g)": 0.0085}, "left_after_its_purge": {"Si*": 15, "N*": 7.4}, "change_in_solids": {"WSi2(s)": 0.17}}, {"dose": "SiH4", "gases_given_off_less_taken_up": {"H2(g)": 0.66, "SiH4(g)": -0.33, "N2(g)": 0.03}, "left_after_its_purge": {"Si*": 15, "N*": 7.3}, "change_in_solids": {}}, {"dose": "H2", "gases_given_off_less_taken_up": {"H2(g)": -0.33, "NH3(g)": 0.22}, "left_after_its_purge": {"Si*": 15, "N*": 7.1}, "change_in_solids": {}}]}, "simulated_window_up_to_400_°C": {"rev-vdW-DF2": "none", "r²SCAN+rVV10": "none", "optB88-vdW": "none", "RPBE": "none", "agreement": "No functional has one.", "rev-vdW-DF2, if every adsorbate crowds every other": "none", "rev-vdW-DF2, if the steps whose tops weren't found have no barrier": "none"}}